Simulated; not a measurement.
{"formula": "CsRb2CaF5", "space_group": "Immm", "property": "band gap", "method": {"name": "HSE06, without phonons or spin–orbit coupling, but for the values that name the coupling", "program": "dft"}, "values": {"band_gap_eV": 7.75, "gap_type": "direct", "valence_top_at": "Γ", "conduction_bottom_at": "Γ", "least_direct_gap_eV": 7.75, "band_gap_with_spin_orbit_eV": 7.74}, "structure": {"cell": {"a": 4.401, "b": 6.581, "c": 13.166}, "sites": [["Cs", "2a", 0, 0, 0], ["Rb", "4j", 0.5, 0, 0.2844], ["Ca", "2c", 0.5, 0.5, 0], ["F", "2d", 0.5, 0, 0.5], ["F", "8l", 0, 0.2341, 0.3751]], "relaxed_in": "r²SCAN", "starting_structure": "a calculated one from the Alexandria database"}, "ground_state": {"method": "r²SCAN", "program": "dft", "energy_above_hull_meV_per_atom": 16, "band_gap_eV": 6.5, "magnetic_order": "none"}, "notes_on_the_results": {"notes": ["The gap with spin–orbit coupling is HSE06's, less the 0.01 eV that the coupling takes from the gap in r²SCAN on this structure."], "on_the_method": {"known_error": "In our tests on 19 halides to which it gave over 6 eV, HSE06 was 2 eV narrower than the measured gap on average."}}, "run_times": {"this_property": ["HSE06 single point with band energies (9 atoms, 36 k-points, bands at 3 k-points): 13 s on 16 vCPUs (Intel Xeon).", "r²SCAN+SOC single point with band energies (9 atoms, 48 k-points, with a search for the band edges over many further k-points): 6 s on 16 vCPUs (AMD EPYC).", "Together these used 5.1 vCPU-minutes.", "Of these, the runs added for a study of the band edges with spin–orbit coupling (methods run: r²SCAN+SOC) used 96 vCPU-seconds.", "A calculation may also rest on runs that weren't added for it."]}}